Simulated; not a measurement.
{"material": "Fm-3m HoAs(100) on P6₃/mcm Sc₅Si₃(0001)", "family": "joints between two conductors", "design": {"substrate": "Sc5Si3", "film": "HoAs", "fit": 1}, "method": "One abrupt interface between two stoichiometric slabs in vacuum, at 0 K, with the film strained to the substrate. Indices are on the axes of each space group's standard setting. Each crystal was relaxed beforehand in r²SCAN+rVV10 in VASP. The learned potential PET-MAD ranked its faces and endings, and with D3 chose the arrangement, and but for magnetic metals and some other magnets set the film's thinning and inner displacements and each slab's far face, which DFT holds as they are. r²SCAN+rVV10 in our DFT code (PAW, 480 eV, dipole correction) relaxed up to 6 Å on each side of the interface, and the same atoms of each slab alone, for up to three pairs of endings. The values are those of the pair with the highest work of separation less the cost of its two cuts, which is the potential's less what the bare slabs gain in DFT.", "check_against_measurements": {"summary": "The works were compared with published values for 30 pairs. The 6 pairs of solid elements, whose values rest on estimated surface energies, were 0.27 J/m² off (root mean square), but the 24 of a metal on a carbide, nitride or boride, mostly measured as liquid drops and then raised by 28% (the median by which the solid metals' calculated surface energies exceed their liquids' measured surface tensions), were 1.3 J/m² too high on average, and their differences hardly beat predicting none (1.15 against 1.26 J/m²). The work functions of 41 faces, nearly all of elements, were 0.31 eV off, and 0.11 eV too low on average. Works between other compounds, and the distance, are unchecked. About a fifth of the library was added after this comparison: most of its magnets, ordered alloys and semimetals, every crystal of over 24 atoms, and those with Pr, Nd or a noble gas.", "properties": {"work of separation": {"bar": "missed, with an error in a change of 1.18 J/m², against a bar of 0.45 and 1.44 for predicting no change", "least_change_taken_as_resolved": "1.45 J/m²"}, "contact potential": {"bar": "missed, with an error in a change of 0.41 eV, against a bar of 0.30 and 0.82 for predicting no change", "least_change_taken_as_resolved": "0.45 eV"}}}, "known_limit": "Where our DFT code holds a lanthanide's 4f shell in the core, it uses pslibrary's PAW files with an added f projector. That projector was set by agreement with VASP, so a repeat in VASP isn't wholly independent.", "warnings": ["The 4f electrons of Ho are held in the core, as for a trivalent atom, by pslibrary's PAW files with an added f projector that was set by agreement with VASP.", "Nothing tests how far the two crystals would react in time, or whether this interface could be grown. Other faces, endings or oxygen contents can give very different values."], "caution": "Some of these results are doubtful; see the notes after them.", "substrate": {"formula": "Sc5Si3", "space_group": "P6_3/mcm", "lattice_lengths_A": [7.882, 7.882, 5.826], "face": "(0001)", "cells_in_the_ending": 1, "outer_planes_before_relaxing": "Sc₃Si₃, Sc₂ at 1.5 Å, Sc₃Si₃ at 2.9 Å", "on_the_relaxed_bare_face": "each element's outermost atom lies at a depth of 0.0 Å for Si and 0.0 Å for Sc", "bare_work_function_eV": 4.22}, "film": {"formula": "HoAs", "space_group": "Fm-3m", "lattice_lengths_A": [5.763, 5.763, 5.763], "face": "(100)", "cells_in_the_ending": 1, "outer_planes_before_relaxing": "HoAs, HoAs at 2.9 Å", "on_the_relaxed_bare_face": "each element's outermost atom lies at a depth of 0.0 Å for As and 0.2 Å for Ho", "note": "The lattice lengths are the unstrained crystal's, and the bare levels the strained film's.", "bare_work_function_eV": 3.99}, "fit": "10 cells of HoAs(100) on 3 of Sc₅Si₃(0001), with [01-1] along [11-20], in 161.4 Å² and 176 atoms; the film is strained by +0.5% and −3.3% in the plane and +0.6% along its normal", "values": {"work_of_separation_J_per_m2": 1.48, "shortest_distance_across_A": 2.56, "contact_potential_eV": -0.23}, "standard_errors": {"work_of_separation_J_per_m2": 0.03, "contact_potential_eV": 0.87}, "definitions": {"work_of_separation_J_per_m2": "The energy to part the interface into two relaxed slabs, with the film still strained.", "shortest_distance_across_A": "The shortest distance between an atom of the substrate and one of the film.", "contact_potential_eV": "The film's work function less the substrate's, on the bare faces that join.", "standard_errors": "Rough allowances for tied endings, a field in a slab, charge in r²SCAN's bands or a semimetal's gap on the k-mesh. They aren't statistical, and leave out the method's own error."}, "search": ["the learned potential PET-MAD, with D3's dispersion, relaxed 30 placings of 3 pairs of endings, and has a work of separation of 1.51 J/m² for this one", "Sc₅Si₃ ends, before relaxing and in one cell of its face, in Sc₃Si₃, Sc₂ at 1.5 Å, Sc₃Si₃ at 2.9 Å", "HoAs ends, before relaxing and in one cell of its face, in HoAs, HoAs at 2.9 Å", "the potential has no spin, and was given Y in place of Ho"], "other_endings": ["in the same DFT with Sc₅Si₃ ending in Sc₂, Sc₃Si₃ at 1.5 Å, Sc₂ at 2.9 Å, which ranks 0.06 J/m² behind: contact potential +1.52 eV and work of separation 1.42 J/m², with a bare work function of 2.47 eV for Sc₅Si₃ and As–Sc nearest across (its joined cell's furthest atom, of As, moved 0.38 Å)", "in the same DFT with Sc₅Si₃ ending in Sc, Sc₃Si₃ at 1.5 Å, Sc₂ at 2.9 Å (the cut goes through a plane of Sc₂, and leaves it partly filled, with Sc), which ranks 0.21 J/m² behind: contact potential +1.26 eV and work of separation 1.26 J/m², with a bare work function of 2.73 eV for Sc₅Si₃ and As–Sc nearest across (its joined cell's furthest atom, of As, moved 0.73 Å)", "another pair of endings ties with the first, in this ranking or in the potential's alone, so its values could have come first"], "bonding": "shortest distance across 2.56 Å (As–Si, the film's atom first); contacts within 1.17 times their covalent radii and 0.7 Å of both atoms' shortest: As–Si 1.2 per nm² at 2.56 Å, As–Sc 5.6 per nm² at 2.70–2.91 Å, Ho–Si 6.2 per nm² at 2.98–3.40 Å, Ho–Sc 5.0 per nm² at 3.28–3.74 Å", "structure": {"cell_A": [[7.882, 0.0, 0.0], [-3.941, 20.479, 0.0], [0.0, 0.0, 34.56]], "symbols": "Sc Sc Sc Sc Sc Si Si Si Sc Sc Sc Sc Sc Si Si Si Sc Sc Sc Sc Sc Si Si Si Sc Sc Sc Sc Sc Si Si Si Sc Sc Sc Sc Sc Si Si Si Sc Sc Sc Sc Sc Si Si Si Sc Sc Sc Sc Sc Si Si Si Sc Sc Sc Sc Sc Si Si Si Sc Sc Sc Sc Sc Si Si Si Sc Sc Sc Sc Sc Si Si Si Sc Sc Sc Sc Sc Si Si Si Sc Sc Sc Sc Sc Si Si Si Ho As Ho As Ho As Ho As Ho As Ho As Ho As Ho As Ho As Ho As Ho As Ho As Ho As Ho As Ho As Ho As Ho As Ho As Ho As Ho As Ho As Ho As Ho As Ho As Ho As Ho As Ho As Ho As Ho As Ho As Ho As Ho As Ho As Ho As Ho As Ho As Ho As Ho As Ho As Ho As", "substrate_atoms": 96, "positions_from_the_learned_potential_A": [[0.01, 4.56, 6.55], [3.94, 2.28, 6.55], [6.92, 1.67, 8.16], [5.87, 6.83, 8.15], [2.98, 5.15, 8.15], [5.53, 4.09, 7.88], [4.73, 0.0, 7.89], [1.58, 2.74, 7.89], [3.94, 2.28, 9.42], [0.0, 4.55, 9.42], [4.91, 5.16, 10.92], [2.02, 6.83, 10.92], [0.97, 1.67, 10.92], [6.34, 2.68, 10.86], [3.09, 0.0, 10.87], [2.4, 4.15, 10.87], [-0.01, 4.56, 12.33], [3.95, 2.26, 12.34], [6.9, 1.65, 13.73], [5.86, 6.81, 13.72], [2.98, 5.16, 13.75], [5.49, 4.12, 13.78], [4.7, 0.0, 13.91], [1.54, 2.68, 13.72], [3.89, 2.35, 15.32], [0.04, 4.5, 15.31], [5.0, 5.03, 16.62], [1.87, 6.93, 16.6], [0.99, 1.7, 16.43], [6.38, 2.57, 16.4], [3.14, 0.0, 16.32], [2.42, 4.21, 16.76], [3.95, 11.38, 6.55], [0.0, 9.1, 6.55], [2.98, 8.5, 8.16], [1.93, 13.65, 8.15], [-0.96, 11.98, 8.15], [1.58, 10.92, 7.88], [0.79, 6.83, 7.89], [5.52, 9.56, 7.89], [0.0, 9.1, 9.42], [3.94, 11.38, 9.42], [0.96, 11.99, 10.92], [-1.92, 13.65, 10.92], [4.91, 8.5, 10.92], [2.4, 9.5, 10.86], [-0.85, 6.83, 10.87], [-1.54, 10.98, 10.87], [3.95, 11.39, 12.31], [0.01, 9.09, 12.31], [2.98, 8.49, 13.74], [1.92, 13.67, 13.72], [-0.96, 11.99, 13.73], [1.57, 10.97, 13.76], [0.83, 6.81, 13.8], [5.51, 9.51, 13.77], [0.02, 9.1, 15.26], [3.96, 11.38, 15.26], [1.01, 12.01, 16.53], [-2.06, 13.54, 16.6], [4.95, 8.47, 16.54], [2.46, 9.53, 16.35], [-0.89, 6.77, 16.3], [-1.48, 10.94, 16.34], [0.01, 18.21, 6.55], [3.94, 15.93, 6.55], [-0.96, 15.33, 8.16], [-2.01, 20.48, 8.15], [2.98, 18.81, 8.15], [-2.36, 17.74, 7.88], [4.73, 13.66, 7.89], [1.58, 16.39, 7.89], [3.94, 15.93, 9.42], [0.0, 18.2, 9.42], [-2.98, 18.81, 10.92], [5.96, 0.0, 10.92], [0.97, 15.32, 10.92], [-1.54, 16.33, 10.86], [3.09, 13.65, 10.87], [2.4, 17.8, 10.87], [0.01, 18.22, 12.34], [3.93, 15.92, 12.33], [-0.96, 15.31, 13.75], [-2.05, 20.48, 13.71], [2.96, 18.83, 13.73], [-2.4, 17.79, 13.73], [4.77, 13.67, 13.8], [1.55, 16.36, 13.78], [3.98, 15.98, 15.32], [-0.05, 18.13, 15.32], [-2.94, 18.77, 16.43], [5.89, 0.0, 16.63], [1.06, 15.45, 16.62], [-1.52, 16.26, 16.77], [3.06, 13.71, 16.3], [2.44, 17.91, 16.4], [1.29, 8.2, 27.86], [-0.68, 6.15, 28.01], [-0.68, 6.15, 25.05], [1.29, 8.2, 25.02], [1.27, 8.21, 22.11], [-0.68, 6.15, 22.13], [-0.7, 6.21, 19.23], [1.31, 8.14, 19.19], [5.23, 8.2, 27.86], [3.26, 6.15, 28.01], [3.26, 6.15, 25.05], [5.23, 8.2, 25.02], [5.23, 8.22, 22.13], [3.25, 6.15, 22.22], [3.25, 6.13, 19.46], [5.17, 8.22, 19.24], [1.29, 12.3, 27.86], [-0.68, 10.25, 28.01], [-0.68, 10.25, 25.05], [1.29, 12.3, 25.02], [1.29, 12.29, 22.12], [-0.69, 10.25, 22.1], [-0.71, 10.24, 19.16], [1.23, 12.29, 19.23], [5.23, 12.3, 27.86], [3.26, 10.25, 28.01], [3.26, 10.25, 25.05], [5.23, 12.3, 25.02], [5.22, 12.3, 22.11], [3.25, 10.25, 22.1], [3.23, 10.27, 19.16], [5.25, 12.37, 19.2], [1.29, 16.39, 27.86], [-0.68, 14.35, 28.01], [-0.68, 14.34, 25.05], [1.29, 16.39, 25.02], [1.28, 16.4, 22.13], [-0.69, 14.36, 22.22], [-0.69, 14.38, 19.46], [1.29, 16.32, 19.27], [-2.66, 16.39, 27.86], [3.26, 14.35, 28.01], [3.26, 14.34, 25.05], [-2.66, 16.39, 25.02], [-2.65, 16.41, 22.12], [3.26, 14.36, 22.13], [3.25, 14.3, 19.23], [-2.66, 16.42, 19.04], [5.23, 0.01, 27.86], [-0.68, 18.44, 28.01], [-0.68, 18.44, 25.05], [5.23, 0.01, 25.02], [5.21, 0.01, 22.11], [-0.7, 18.46, 22.04], [-0.6, 18.42, 19.02], [5.26, 0.02, 19.28], [1.29, 0.01, 27.86], [3.26, 18.44, 28.01], [3.26, 18.44, 25.05], [1.29, 0.01, 25.02], [1.29, 0.01, 22.07], [3.26, 18.45, 22.14], [3.2, 18.39, 19.3], [1.21, 0.01, 18.75], [5.23, 4.11, 27.86], [3.26, 2.06, 28.01], [3.26, 2.06, 25.05], [5.23, 4.11, 25.02], [5.22, 4.1, 22.13], [3.24, 2.05, 22.03], [3.34, 2.09, 19.02], [5.23, 4.19, 19.27], [1.29, 4.11, 27.86], [7.2, 2.06, 28.01], [7.2, 2.06, 25.05], [1.29, 4.11, 25.02], [1.3, 4.09, 22.12], [7.21, 2.06, 22.14], [7.14, 2.12, 19.29], [1.28, 4.1, 19.03]], "relaxed_positions_A": [[0.01, 4.56, 6.55], [3.94, 2.28, 6.55], [6.92, 1.67, 8.16], [5.87, 6.83, 8.15], [2.98, 5.15, 8.15], [5.53, 4.09, 7.88], [4.73, 0.0, 7.89], [1.58, 2.74, 7.89], [3.94, 2.28, 9.42], [0.0, 4.55, 9.42], [4.91, 5.16, 10.92], [2.02, 6.83, 10.92], [0.97, 1.67, 10.92], [6.34, 2.68, 10.86], [3.09, 0.0, 10.87], [2.4, 4.15, 10.87], [-0.01, 4.57, 12.34], [3.96, 2.26, 12.35], [6.89, 1.65, 13.77], [5.85, 6.81, 13.76], [2.99, 5.18, 13.77], [5.5, 4.12, 13.82], [4.67, 0.0, 13.98], [1.54, 2.69, 13.75], [3.87, 2.37, 15.36], [0.06, 4.49, 15.34], [5.02, 5.04, 16.63], [1.85, 6.95, 16.63], [0.96, 1.7, 16.46], [6.37, 2.59, 16.43], [3.14, 0.0, 16.38], [2.45, 4.22, 16.83], [3.95, 11.38, 6.55], [0.0, 9.1, 6.55], [2.98, 8.5, 8.16], [1.93, 13.65, 8.15], [-0.96, 11.98, 8.15], [1.58, 10.92, 7.88], [0.79, 6.83, 7.89], [5.52, 9.56, 7.89], [0.0, 9.1, 9.42], [3.94, 11.38, 9.42], [0.96, 11.99, 10.92], [-1.92, 13.65, 10.92], [4.91, 8.5, 10.92], [2.4, 9.5, 10.86], [-0.85, 6.83, 10.87], [-1.54, 10.98, 10.87], [3.96, 11.4, 12.33], [0.02, 9.08, 12.33], [2.99, 8.5, 13.75], [1.91, 13.67, 13.76], [-0.95, 11.99, 13.75], [1.58, 10.95, 13.79], [0.82, 6.82, 13.83], [5.52, 9.53, 13.79], [0.02, 9.11, 15.29], [3.96, 11.37, 15.29], [1.01, 12.01, 16.56], [-2.09, 13.53, 16.63], [4.95, 8.48, 16.57], [2.45, 9.55, 16.41], [-0.86, 6.78, 16.36], [-1.5, 10.93, 16.41], [0.01, 18.21, 6.55], [3.94, 15.93, 6.55], [-0.96, 15.33, 8.16], [-2.01, 20.48, 8.15], [2.98, 18.81, 8.15], [-2.36, 17.74, 7.88], [4.73, 13.66, 7.89], [1.58, 16.39, 7.89], [3.94, 15.93, 9.42], [0.0, 18.2, 9.42], [-2.98, 18.81, 10.92], [5.96, 0.0, 10.92], [0.97, 15.32, 10.92], [-1.54, 16.33, 10.86], [3.09, 13.65, 10.87], [2.4, 17.8, 10.87], [0.02, 18.23, 12.35], [3.94, 15.91, 12.34], [-0.96, 15.3, 13.77], [-2.06, 20.48, 13.72], [2.95, 18.83, 13.77], [-2.4, 17.79, 13.75], [4.76, 13.67, 13.83], [1.55, 16.36, 13.82], [4.0, 15.99, 15.34], [-0.08, 18.11, 15.36], [-2.98, 18.78, 16.47], [5.87, 0.0, 16.65], [1.07, 15.45, 16.63], [-1.49, 16.26, 16.83], [3.08, 13.7, 16.36], [2.43, 17.89, 16.43], [1.27, 8.2, 27.83], [-0.7, 6.16, 27.98], [-0.7, 6.15, 25.02], [1.27, 8.2, 24.99], [1.26, 8.21, 22.12], [-0.7, 6.15, 22.14], [-0.71, 6.22, 19.29], [1.29, 8.13, 19.23], [5.21, 8.2, 27.83], [3.24, 6.16, 27.98], [3.24, 6.15, 25.02], [5.21, 8.2, 24.99], [5.22, 8.22, 22.14], [3.24, 6.14, 22.21], [3.23, 6.12, 19.48], [5.15, 8.21, 19.25], [1.27, 12.3, 27.83], [-0.7, 10.25, 27.98], [-0.7, 10.25, 25.02], [1.27, 12.3, 24.99], [1.28, 12.28, 22.14], [-0.71, 10.25, 22.11], [-0.73, 10.24, 19.22], [1.21, 12.29, 19.25], [5.21, 12.3, 27.83], [3.24, 10.25, 27.98], [3.24, 10.25, 25.02], [5.21, 12.3, 24.99], [5.21, 12.29, 22.12], [3.23, 10.25, 22.11], [3.21, 10.26, 19.22], [5.23, 12.37, 19.23], [1.27, 16.4, 27.83], [-0.7, 14.35, 27.98], [-0.7, 14.34, 25.02], [1.27, 16.39, 24.99], [1.28, 16.39, 22.15], [-0.7, 14.35, 22.21], [-0.71, 14.38, 19.48], [1.28, 16.31, 19.29], [-2.67, 16.4, 27.83], [3.24, 14.35, 27.98], [3.24, 14.34, 25.02], [-2.67, 16.39, 24.99], [-2.66, 16.41, 22.14], [3.24, 14.35, 22.14], [3.23, 14.28, 19.29], [-2.69, 16.41, 19.09], [5.21, 0.01, 27.83], [-0.7, 18.44, 27.98], [-0.7, 18.44, 25.02], [5.21, 0.01, 24.99], [5.2, 0.01, 22.12], [-0.71, 18.45, 22.03], [-0.61, 18.4, 19.05], [5.23, 0.01, 19.28], [1.27, 0.01, 27.83], [3.24, 18.44, 27.98], [3.24, 18.44, 25.02], [1.27, 0.01, 24.99], [1.29, 0.01, 22.1], [3.26, 18.45, 22.14], [3.17, 18.38, 19.34], [1.2, 0.01, 18.77], [5.21, 4.11, 27.83], [3.24, 2.06, 27.98], [3.24, 2.06, 25.02], [5.21, 4.11, 24.99], [5.22, 4.1, 22.15], [3.23, 2.05, 22.03], [3.33, 2.1, 19.05], [5.22, 4.19, 19.29], [1.27, 4.11, 27.83], [7.18, 2.06, 27.98], [7.18, 2.06, 25.02], [1.27, 4.11, 24.99], [1.28, 4.09, 22.14], [7.2, 2.05, 22.14], [7.11, 2.12, 19.33], [1.25, 4.09, 19.09]], "largest_force_eV_per_A": 0.014}, "notes_on_the_results": {"warnings": ["HoAs has few states at its Fermi level, which its faces, strain or doping can therefore move, and it's calculated without spin–orbit coupling."]}, "run_times": ["structure search with the learned potential PET-MAD and D3 (176 atoms): 220 s on 16 vCPUs (Intel Xeon).", "r²SCAN+rVV10 relaxation of a slab in our DFT code, 7 runs (80 to 176 atoms): 52 to 968 s each on 16 vCPUs (AMD EPYC, Intel Xeon).", "r²SCAN+rVV10 single point of a slab in our DFT code, 3 runs (176 atoms): 577 to 597 s each on 60 vCPUs (AMD EPYC, Intel Xeon).", "r²SCAN+rVV10 single point of a slab in our DFT code, 4 runs (80 to 96 atoms): 164 to 305 s each on 16 vCPUs (AMD EPYC, Intel Xeon)."]}